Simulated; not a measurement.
{"formula": "Na2Te2O7", "space_group": "Imma", "property": "Seebeck coefficient against doping and temperature", "of": {"carriers": "electrons"}, "method": {"name": "Boltzmann equation at a constant relaxation time, on r²SCAN's bands with spin–orbit coupling", "program": "The DFT code and BoltzTraP2 26.3.1", "known_error": "In our only tests with gaps over 1 eV in r²SCAN, on three oxides and TiCoSb, whose gaps reach 2.2 eV, it fell short of all 14 measured coefficients, typically by a third."}, "notes": ["BoltzTraP2 interpolated the bands from 104 k-points that symmetry leaves distinct, and misses further points near the edges by about 1 meV.", "Each mass is that of one parabolic band with as many electrons and the same conductivity or Seebeck coefficient.", "The values without an axis are for grains of all orientations side by side.", "While one sign of carrier conducts, the coefficient depends on how the relaxation time changes with energy, and not on its length. The second set of values has scattering in proportion to the density of states, which in doped crystals missed measurements by more, nearly always falling short, and sometimes had the wrong sign.", "The highest power factor is sought among the dopings of 10¹⁷ to 10²¹ per cm³ that give the coefficient the carriers' own sign, and leave the Fermi level within 0.5 eV of the gap.", "Doping only moves the Fermi level in the static crystal's bands, which is crude at 10²¹ per cm³. Phonon drag and polarons are left out, and whether the crystal can be so doped or so heated isn't calculated.", "The remaining notes are on the crystal's structure and ground state.", "The gap in r²SCAN is typically 20 to 30% too narrow, by our tests."], "caution": "Some of these results are doubtful; see the notes after them.", "structure": {"cell": {"a": 7.251, "b": 10.124, "c": 7.46}, "sites": [["Na", "4a", 0, 0, 0], ["Na", "4c", 0.25, 0.25, 0.25], ["Te", "4b", 0, 0, 0.5], ["Te", "4d", 0.25, 0.25, 0.75], ["O", "4e", 0, 0.25, 0.8406], ["O", "8h", 0, 0.0815, 0.2816], ["O", "16j", 0.2069, 0.1208, 0.5689]], "relaxed_in": "r²SCAN", "starting_structure": "a calculated one from the Materials Project"}, "values": {"net_doping_per_cm3": [1e+18, 1e+19, 1e+20, 1e+21], "seebeck_coefficient_microvolt_per_K": {"300 K": [-390, -201, -63, null], "600 K": [-481, -286, -116, null], "900 K": [-536, -340, -158, null]}, "seebeck_coefficient_with_scattering_by_density_of_states_microvolt_per_K": {"300 K": [-339, -157, -38, null], "600 K": [-430, -237, -77, null], "900 K": [-482, -286, -111, null]}, "seebeck_coefficient_by_axis_microvolt_per_K": {"a": {"300 K": [-390, -201, -63, null], "600 K": [-482, -287, -118, null], "900 K": [-538, -341, -161, null]}, "b": {"300 K": [-391, -202, -64, null], "600 K": [-483, -288, -118, null], "900 K": [-538, -341, -160, null]}, "c": {"300 K": [-389, -200, -61, null], "600 K": [-479, -284, -114, null], "900 K": [-532, -336, -154, null]}}, "conductivity_over_relaxation_time_1e18_per_ohm_m_s": {"300 K": [0.061, 0.61, 5.7, null], "600 K": [0.059, 0.58, 5.5, null], "900 K": [0.056, 0.56, 5.4, null]}, "conductivity_over_relaxation_time_by_axis_1e18_per_ohm_m_s": {"a": {"300 K": [0.059, 0.58, 5.5, null], "600 K": [0.056, 0.56, 5.3, null], "900 K": [0.054, 0.54, 5.2, null]}, "b": {"300 K": [0.07, 0.69, 6.5, null], "600 K": [0.067, 0.67, 6.4, null], "900 K": [0.065, 0.64, 6.2, null]}, "c": {"300 K": [0.056, 0.55, 5.0, null], "600 K": [0.053, 0.52, 4.9, null], "900 K": [0.05, 0.5, 4.7, null]}}, "undoped_seebeck_coefficient_microvolt_per_K": {"900 K": -820}, "undoped_seebeck_coefficient_with_scattering_by_density_of_states_microvolt_per_K": {"900 K": -865}, "undoped_seebeck_coefficient_by_axis_microvolt_per_K": {"a": {"900 K": -879}, "b": {"900 K": -762}, "c": {"900 K": -836}}, "undoped_conductivity_over_relaxation_time_1e18_per_ohm_m_s": {"900 K": 0.00068}, "undoped_conductivity_over_relaxation_time_by_axis_1e18_per_ohm_m_s": {"a": {"900 K": 0.00064}, "b": {"900 K": 0.0008}, "c": {"900 K": 0.00059}}, "undoped_carriers_of_each_sign_per_cm3": {"900 K": 1.1e+16}, "fermi_level_above_the_conduction_band_bottom_eV": {"300 K": [-0.05, 0.02, 0.16, null], "600 K": [-0.16, -0.03, 0.15, null], "900 K": [-0.29, -0.11, 0.12, null]}, "conductivity_mass_in_electron_masses": {"300 K": [0.46, 0.46, 0.5, null], "600 K": [0.48, 0.48, 0.51, null], "900 K": [0.5, 0.5, 0.53, null]}, "seebeck_mass_in_electron_masses": {"300 K": [0.45, 0.45, 0.46, null], "600 K": [0.46, 0.46, 0.47, null], "900 K": [0.46, 0.47, 0.47, null]}, "highest_power_factor_over_relaxation_time_1e10_W_per_m_K2_s": {"300 K": 2.8, "600 K": 7.6, "900 K": 14}, "doping_at_that_power_factor_per_cm3": {"300 K": 3e+19, "600 K": 8e+19, "900 K": 1e+20}, "seebeck_coefficient_at_that_power_factor_microvolt_per_K": {"300 K": -133, "600 K": -133, "900 K": -136}, "gap_of_these_bands_eV": 1.62}, "ground_state": {"method": "r²SCAN", "program": "dft", "energy_above_hull_meV_per_atom": 0, "magnetic_order": "none"}, "notes_on_the_results": {"notes": ["The bands have a gap of 1.62 eV, against a gap of 1.61 eV without spin–orbit coupling.", "Within 0.3 eV of their bottom, the conduction bands have minima at Γ (one valley).", "The undoped values hang on the gap, and the coefficient above all on the assumption that electrons and holes have the same relaxation time. At 900 K they hold only for a perfect crystal, since a real one's defects can outnumber so few carriers. At 900 K the coefficient can be tens of μV/K off, since the sums count no state over 18 kT from the Fermi level. At 300 and 600 K the gap is too wide for the sums to give them.", "A null Seebeck coefficient at one doping is where the Fermi level would lie over 0.5 eV beyond the gap, which wasn't calculated."]}, "run_times": {"this_property": ["r²SCAN+SOC single point with band energies, 3 runs (22 atoms, 45 k-points): from 21 s (bands at 27 k-points) to 34 s (bands at 78 k-points) on 16 vCPUs (AMD EPYC), summing to 78 s.", "BoltzTraP2, band interpolation and Boltzmann transport (22 atoms, 11 bands, 104 irreducible k-points): 4 s on 4 vCPUs (AMD EPYC).", "BoltzTraP2, band interpolation and search for valleys (22 atoms, 11 bands, 104 irreducible k-points): 3 s on 4 vCPUs (AMD EPYC).", "Together these used 21 vCPU-minutes."]}}